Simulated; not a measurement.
{"molecule": "MoCl5(NCO)", "what": "How pentachloro(isocyanato)molybdenum ionises, takes up an electron and breaks into ions, in the gas", "formula": "CCl5MoNO", "ligands": {"NCO": "isocyanato"}, "about": "Each species is calculated as one molecule in vacuum, in its lowest form found. Molecules are chosen to fill series, and some have never been made.", "series": ["The ions of MoCl5X, in the gas", "Ions by the loss of Cl from MoCl5X, in the gas", "Ions by the loss of X from MoCl5X, in the gas"], "method": {"program": "PySCF 2.15.1, with density fitting. Our own code converges most of its orbitals, by direct minimisation, moves the atoms, and does some of its sums in a faster order.", "structures": "Relaxed in ωB97X-D3(BJ) and def2-TZVP (def2-SVP on C and H past 12 atoms), with core potentials beyond Kr, and with diffuse s and p functions for an anion. Differences of its forces gave the harmonic vibrations. Hirshfeld's charges and spins rest on spherical, spin-restricted Hartree–Fock atoms in their ground configurations, with fractional fillings.", "search": "A neutral's shapes, conformers and spins were searched with the learned potential OrbMol-v2, and then with DFT. Each ion was relaxed in its likely spins, first in def2-SVP, from the neutral's structure, from forms that the potential proposed and, with up to 8 atoms, from stretched and bent ones. It's the lowest form that any start reached, even if its bonds changed. Other isomers weren't searched for, and may lie lower.", "energies": "Differences of single points on those structures, with all electrons and scalar relativity (X2C), in x2c-TZVPPall with diffuse s, p and d functions (on H, x2c-TZVPall with a diffuse s). Each electronic state is the lowest found in ωB97X-D3(BJ), and the other methods start from it. Open shells are unrestricted, and so is a singlet where that was found to lower it. The main method is ωB97M-V, whose VV10 term is added after convergence, and B2GP-PLYP is a double hybrid. Each species has the spin that is lowest in ωB97M-V, unless all three other functionals put another lower. PBE0, and r²SCAN more so, tend to spread a hole or an extra electron too widely, which makes such ions too stable. An anion counts only if it holds its electron, in ωB97M-V and at its own structure, since the energy of one that doesn't depends on the basis.", "shared_terms": "Every method's value includes the same spin–orbit shift, from two-component X2C with Boettger's screening, in a split-valence basis, with 30% exact and 70% non-collinear Slater exchange, whose spin part is scaled where a transition metal's spin would otherwise change. In tests that scaling itself lowered a state by up to 0.14 eV (2% of an ionisation energy), and which states had it isn't recorded. The shift can also miss much of a degenerate level's lowering, which matters most in small radicals of heavy metals. Adiabatic values and thresholds are for 0 K, with the same unscaled zero-point energies. Vertical ones have none. An affinity is positive where the anion lies below the neutral.", "neutrals_whose_search_was_refined_in_PBE0-D3(BJ)_in_dft": ["MoCl5(NCO)", "MoCl5", "NCO"]}, "checks_against_measurements": ["On 24 measured vertical ionisation energies of transition metals' compounds (d⁰ and d¹⁰ halides and oxides, metallocenes and two carbonyls), ωB97M-V is off by a mean of 0.22 eV (2.3%), which passes the limit of 5% that was set beforehand, as do its trends. It had no case like this one, so this counts as unchecked.", "On 23 measured adiabatic ionisation energies of transition metals' compounds (small oxides, carbonyls, Cp compounds and three monofluorides), ωB97M-V is off by a mean of 0.22 eV (2.9%), which passes the limit of 5% that was set beforehand, as do its trends. It had no case like this one, so this counts as unchecked.", "On 36 measured adiabatic electron affinities of transition metals' compounds (mostly oxides and carbonyls, with only two halides), ωB97M-V is off by a mean of 0.20 eV (9.8%), which passes the limit of 12% that was set beforehand, as do its trends. It had no case like this one, so this counts as unchecked.", "On 14 measured vertical detachment energies (two thirds of them of metal halides' closed-shell anions), ωB97M-V is off by a mean of 0.13 eV (2.7%), but that is too few to judge. It gave no value for 1 more. Its mean signed error is -2.0%, and its largest is 0.22 eV. Its differences between related molecules are 17% off, and 5 of the 5 that are clearly not zero have the right sign. The other methods' mean errors are PBE0-D3(BJ) 11.1% on 14, r²SCAN-D4 15.0% on 14, B2GP-PLYP-D3(BJ) 5.4% on 14, CCSD(T) 1.2% on 14.", "On 16 measured thresholds of dissociative ionisation (of halomethanes, three hydrides and three carbonyls), ωB97M-V is off by a mean of 0.25 eV (2.1%), which passes the limit of 3% that was set beforehand, as do its trends. It had no case like this one, so this counts as unchecked.", "Vertical affinities and the other thresholds have no check of their own."], "check_of_the_search": "120 of these molecules, of up to 25 atoms, were drawn at random and calculated again from other starts, with twice the search. Of 63 main-group ones, 59 kept their ionisation energies and adiabatic affinity within 0.05 eV (about 0.5% of an ionisation energy), and in 1 a value changed by over 0.2 eV or only one search found the ion. Of 57 with a transition metal, 54 kept their ionisation energies and adiabatic affinity within 0.05 eV (about 0.5% of an ionisation energy), and in none a value changed by over 0.2 eV or only one search found the ion.", "check_in_a_second_code": "Psi4 1.11 repeated ωB97M-V's single points for 56 small molecules drawn at random, from its own first guess and with no search for the electronic state. Of 99 adiabatic ionisation energies and affinities, 88 agree within 0.02 eV (about 0.2% of an ionisation energy, or 1% of an affinity), and 9 differ by over 0.1 eV. In 8 of those Psi4's total energies are the higher, as they would be if it stopped in a higher state. The median difference is 0.3 meV. ", "doubts": ["Some of these results are doubtful; see the notes after them."], "ionisation": {"vertical_ionisation_energy": {"eV": {"ωB97M-V": 10.86, "PBE0-D3(BJ)": 10.54, "r²SCAN-D4": 10.25, "B2GP-PLYP-D3(BJ)": 10.67}, "agreement": "They agree on its sign, and span 0.61 eV (6% of ωB97M-V's).", "of_which_eV": {"spin–orbit": -0.02}}, "adiabatic_ionisation_energy": {"the_ion_is": "rearranged", "eV": {"ωB97M-V": 8.74, "PBE0-D3(BJ)": 9.1, "r²SCAN-D4": 9.56, "B2GP-PLYP-D3(BJ)": 9.54}, "agreement": "They agree on its sign, and span 0.82 eV (9% of ωB97M-V's).", "of_which_eV": {"zero-point": 0.0, "spin–orbit": -0.01}}, "the_ion's_relaxation_from_the_neutral's_structure_in_ωB97M-V_eV": -2.14, "the_orbital_that_is_emptied_in_ωB97M-V": {"percent_on": {"Cl 3p": 93, "N 2p": 5}, "rms_radius_Å": 2.0, "without_that_electron_it_is_a": "doublet"}, "notes": ["MoCl5(NCO)⁺ has 1 stretched or broken Mo–Cl bond (3.82 Å) and 1 new Cl–Cl contact at a bonding distance (1.98 Å).", "A spectrum is unlikely to show the adiabatic value, since that form is so unlike the neutral, and a barrier may lie between them.", "In the search's def2-SVP, the lowest form with the neutral's bonds is a doublet 0.6 eV higher, which may not be a minimum."]}, "attachment": {"vertical_electron_affinity": {"eV": {"ωB97M-V": 4.79, "PBE0-D3(BJ)": 4.39, "r²SCAN-D4": 4.0, "B2GP-PLYP-D3(BJ)": 4.07}, "agreement": "They agree on its sign, and span 0.79 eV (16% of ωB97M-V's).", "of_which_eV": {"spin–orbit": 0.02}}, "adiabatic_electron_affinity": {"eV": {"ωB97M-V": 5.1, "PBE0-D3(BJ)": 4.71, "r²SCAN-D4": 4.41, "B2GP-PLYP-D3(BJ)": 4.42}, "agreement": "They agree on its sign, and span 0.69 eV (14% of ωB97M-V's).", "of_which_eV": {"zero-point": 0.02, "spin–orbit": 0.03}}, "anion's_vertical_detachment_energy": {"eV": {"ωB97M-V": 5.22, "PBE0-D3(BJ)": 4.76, "r²SCAN-D4": 4.32, "B2GP-PLYP-D3(BJ)": 4.36}, "agreement": "They agree on its sign, and span 0.90 eV (17% of ωB97M-V's).", "of_which_eV": {"spin–orbit": 0.02}}, "the_ion's_relaxation_from_the_neutral's_structure_in_ωB97M-V_eV": -0.28, "the_extra_electron's_orbital_in_the_relaxed_anion_in_ωB97M-V": {"percent_on": {"Mo 4d": 60, "Cl 3p": 37}, "rms_radius_Å": 1.8, "without_that_electron_it_is_a": "singlet"}}, "breaking": {"a_threshold_is": "The least energy that an electron has to bring, for two parts at rest in their lowest forms. An ion can appear later than that, since no barrier or rate of breaking is calculated, and attachment happens only at the molecule's resonances, which aren't calculated either. A negative threshold means that the step gives out energy. To break a bond into neutrals or an ion pair, an electron usually has to excite the molecule first, which can take several eV more than the energy given. Only the breaks that are listed were calculated, and another, such as one within a ligand or the loss of H2 or HX, may need less.", "breaks": [{"parts": [{"species": "MoCl4(NCO)", "name": "tetrachloro(isocyanato)molybdenum", "spins": {"MoCl4(NCO)": "doublet", "MoCl4(NCO)⁺": "singlet", "MoCl4(NCO)⁻": "triplet"}, "in_ωB97M-V_eV": {"adiabatic ionisation energy": 9.19, "adiabatic electron affinity": 4.36}}, {"species": "Cl", "name": "chlorine atom", "spins": {"Cl": "doublet", "Cl⁺": "triplet", "Cl⁻": "singlet"}, "in_ωB97M-V_eV": {"adiabatic ionisation energy": 12.99, "adiabatic electron affinity": 3.59}}], "thresholds": [{"bond dissociation energy at 0 K": "MoCl5(NCO) → MoCl4(NCO) + Cl", "eV": {"ωB97M-V": 1.02, "PBE0-D3(BJ)": 1.41, "r²SCAN-D4": 1.81, "B2GP-PLYP-D3(BJ)": 1.73}, "agreement": "They agree on its sign, and span 0.79 eV (77% of ωB97M-V's).", "of_which_eV": {"zero-point": -0.04, "spin–orbit": -0.06}}, {"dissociative ionisation": "e⁻ + MoCl5(NCO) → MoCl4(NCO)⁺ + Cl + 2 e⁻", "eV": {"ωB97M-V": 10.21, "PBE0-D3(BJ)": 10.26, "r²SCAN-D4": 10.37, "B2GP-PLYP-D3(BJ)": 10.26}, "agreement": "They agree on its sign, and span 0.16 eV (2% of ωB97M-V's).", "of_which_eV": {"zero-point": -0.02, "spin–orbit": -0.04}, "dissociation_energy_of_MoCl5(NCO)⁺_into_these_in_ωB97M-V_eV": 1.47}, {"dissociative ionisation": "e⁻ + MoCl5(NCO) → MoCl4(NCO) + Cl⁺ + 2 e⁻", "eV": {"ωB97M-V": 14.0, "PBE0-D3(BJ)": 14.38, "r²SCAN-D4": 14.83, "B2GP-PLYP-D3(BJ)": 14.62}, "agreement": "They agree on its sign, and span 0.83 eV (6% of ωB97M-V's).", "of_which_eV": {"zero-point": -0.04, "spin–orbit": -0.03}, "dissociation_energy_of_MoCl5(NCO)⁺_into_these_in_ωB97M-V_eV": 5.27}, {"dissociative attachment": "e⁻ + MoCl5(NCO) → MoCl4(NCO)⁻ + Cl", "eV": {"ωB97M-V": -3.35, "PBE0-D3(BJ)": -2.67, "r²SCAN-D4": -2.07, "B2GP-PLYP-D3(BJ)": -2.25}, "agreement": "They agree on its sign, and span 1.28 eV (38% of ωB97M-V's).", "of_which_eV": {"zero-point": -0.06, "spin–orbit": -0.04}, "dissociation_energy_of_MoCl5(NCO)⁻_into_these_in_ωB97M-V_eV": 1.75}, {"dissociative attachment": "e⁻ + MoCl5(NCO) → MoCl4(NCO) + Cl⁻", "eV": {"ωB97M-V": -2.57, "PBE0-D3(BJ)": -2.11, "r²SCAN-D4": -1.77, "B2GP-PLYP-D3(BJ)": -1.77}, "agreement": "They agree on its sign, and span 0.80 eV (31% of ωB97M-V's).", "of_which_eV": {"zero-point": -0.04, "spin–orbit": -0.02}, "dissociation_energy_of_MoCl5(NCO)⁻_into_these_in_ωB97M-V_eV": 2.53}, {"ion pair": "e⁻ + MoCl5(NCO) → MoCl4(NCO)⁺ + Cl⁻ + e⁻", "eV": {"ωB97M-V": 6.62, "PBE0-D3(BJ)": 6.74, "r²SCAN-D4": 6.8, "B2GP-PLYP-D3(BJ)": 6.75}, "agreement": "They agree on its sign, and span 0.18 eV (3% of ωB97M-V's).", "of_which_eV": {"zero-point": -0.02, "spin–orbit": 0.0}}]}, {"parts": [{"species": "MoCl5", "name": "molybdenum pentachloride", "spins": {"MoCl5": "doublet", "MoCl5⁺": "singlet", "MoCl5⁻": "triplet"}, "in_ωB97M-V_eV": {"adiabatic ionisation energy": 9.47, "adiabatic electron affinity": 4.39}}, {"species": "NCO", "name": "the neutral radical of the isocyanato ligand", "spins": {"NCO": "doublet", "NCO⁺": "triplet", "NCO⁻": "singlet"}, "in_ωB97M-V_eV": {"adiabatic ionisation energy": 11.67, "adiabatic electron affinity": 3.48}}], "thresholds": [{"bond dissociation energy at 0 K": "MoCl5(NCO) → MoCl5 + NCO", "eV": {"ωB97M-V": 1.26, "PBE0-D3(BJ)": 1.67, "r²SCAN-D4": 1.96, "B2GP-PLYP-D3(BJ)": 2.12}, "agreement": "They agree on its sign, and span 0.86 eV (68% of ωB97M-V's).", "of_which_eV": {"zero-point": -0.09, "spin–orbit": -0.02}}, {"dissociative ionisation": "e⁻ + MoCl5(NCO) → MoCl5⁺ + NCO + 2 e⁻", "eV": {"ωB97M-V": 10.73, "PBE0-D3(BJ)": 10.84, "r²SCAN-D4": 10.84, "B2GP-PLYP-D3(BJ)": 10.99}, "agreement": "They agree on its sign, and span 0.26 eV (2% of ωB97M-V's).", "of_which_eV": {"zero-point": -0.08, "spin–orbit": 0.0}, "dissociation_energy_of_MoCl5(NCO)⁺_into_these_in_ωB97M-V_eV": 1.99}, {"dissociative ionisation": "e⁻ + MoCl5(NCO) → MoCl5 + NCO⁺ + 2 e⁻", "eV": {"ωB97M-V": 12.93, "PBE0-D3(BJ)": 13.39, "r²SCAN-D4": 13.69, "B2GP-PLYP-D3(BJ)": 13.83}, "agreement": "They agree on its sign, and span 0.90 eV (7% of ωB97M-V's).", "of_which_eV": {"zero-point": -0.12, "spin–orbit": -0.02}, "dissociation_energy_of_MoCl5(NCO)⁺_into_these_in_ωB97M-V_eV": 4.19}, {"dissociative attachment": "e⁻ + MoCl5(NCO) → MoCl5⁻ + NCO", "eV": {"ωB97M-V": -3.13, "PBE0-D3(BJ)": -2.43, "r²SCAN-D4": -1.93, "B2GP-PLYP-D3(BJ)": -1.87}, "agreement": "They agree on its sign, and span 1.26 eV (40% of ωB97M-V's).", "of_which_eV": {"zero-point": -0.11, "spin–orbit": 0.0}, "dissociation_energy_of_MoCl5(NCO)⁻_into_these_in_ωB97M-V_eV": 1.96}, {"dissociative attachment": "e⁻ + MoCl5(NCO) → MoCl5 + NCO⁻", "eV": {"ωB97M-V": -2.22, "PBE0-D3(BJ)": -1.75, "r²SCAN-D4": -1.39, "B2GP-PLYP-D3(BJ)": -1.48}, "agreement": "They agree on its sign, and span 0.83 eV (37% of ωB97M-V's).", "of_which_eV": {"zero-point": -0.07, "spin–orbit": -0.02}, "dissociation_energy_of_MoCl5(NCO)⁻_into_these_in_ωB97M-V_eV": 2.87}, {"ion pair": "e⁻ + MoCl5(NCO) → MoCl5⁺ + NCO⁻ + e⁻", "eV": {"ωB97M-V": 7.24, "PBE0-D3(BJ)": 7.42, "r²SCAN-D4": 7.49, "B2GP-PLYP-D3(BJ)": 7.4}, "agreement": "They agree on its sign, and span 0.25 eV (3% of ωB97M-V's).", "of_which_eV": {"zero-point": -0.06, "spin–orbit": 0.0}}]}], "notes": ["In ωB97M-V the lowest dissociative ionisation here is e⁻ + MoCl5(NCO) → MoCl4(NCO)⁺ + Cl + 2 e⁻, at 10.21 eV. It's the lowest in the other methods too.", "In ωB97M-V the lowest dissociative attachment here is e⁻ + MoCl5(NCO) → MoCl4(NCO)⁻ + Cl, at -3.35 eV. It's the lowest in the other methods too."]}, "structures": [{"species": "MoCl5(NCO)", "spin": "singlet", "in_ωB97X-D3(BJ)": {"parts": [{"part": "Mo", "count": 1, "Hirshfeld_charge_e": 0.79}, {"part": "Cl", "count": 4, "distances_Å": {"Mo–Cl": 2.261}, "Hirshfeld_charge_e": -0.13}, {"part": "Cl", "count": 1, "distances_Å": {"Mo–Cl": 2.305}, "Hirshfeld_charge_e": -0.16}, {"part": "NCO", "count": 1, "distances_Å": {"Mo–N": 1.909}, "Hirshfeld_charge_e": -0.12}], "angles_degrees": {"Cl–Mo–Cl": [85, 88, 90, 92, 93, 95, 175, 180], "Cl–Mo–N": [85, 90, 95, 170]}, "zero_point_energy_eV": 0.558, "atoms_Å": "Mo 0.000 0.000 0.000; Cl -1.099 0.078 -1.974; Cl -1.387 -1.522 0.937; Cl -1.369 1.614 0.825; Cl 1.246 -1.742 -0.752; Cl 1.423 1.547 -0.947; O 2.976 1.155 2.631; C 2.077 0.679 2.086; N 1.126 0.163 1.534"}}, {"species": "MoCl5(NCO)⁺", "spin": "doublet", "⟨S²⟩_in_ωB97M-V": 0.76, "starts_relaxed": {"by the learned potential": 20, "by DFT": 4}, "in_ωB97X-D3(BJ)": {"parts": [{"part": "Mo", "count": 1, "Hirshfeld_charge_e": 0.77, "Hirshfeld_spin": 0.75}, {"part": "Cl", "count": 1, "distances_Å": {"Mo–Cl": 3.815}, "Hirshfeld_charge_e": 0.12, "Hirshfeld_spin": 0.0}, {"part": "Cl", "count": 2, "distances_Å": {"Mo–Cl": 2.181}, "Hirshfeld_charge_e": 0.0, "Hirshfeld_spin": 0.1}, {"part": "Cl", "count": 1, "distances_Å": {"Mo–Cl": 2.181}, "Hirshfeld_charge_e": -0.01, "Hirshfeld_spin": 0.06}, {"part": "Cl", "count": 1, "distances_Å": {"Mo–Cl": 2.745}, "Hirshfeld_charge_e": 0.13, "Hirshfeld_spin": 0.01}, {"part": "NCO", "count": 1, "distances_Å": {"Mo–N": 1.847}, "Hirshfeld_charge_e": 0.02, "Hirshfeld_spin": 0.02}], "angles_degrees": {"Cl–Mo–Cl": [30, 68, 84, 99, 111, 155, 175], "Cl–Mo–N": [76, 99, 106, 120, 121]}, "zero_point_energy_eV": 0.555, "atoms_Å": "Mo 0.000 0.000 0.000; Cl -0.833 2.447 -2.806; Cl -0.105 -1.895 1.076; Cl -2.124 0.498 -0.028; Cl 0.651 -0.737 -1.947; Cl 0.287 2.462 -1.178; O 2.553 1.435 2.966; C 1.877 1.167 2.085; N 1.156 0.894 1.129"}}, {"species": "MoCl5(NCO)⁻", "spin": "doublet", "⟨S²⟩_in_ωB97M-V": 0.76, "starts_relaxed": {"by the learned potential": 20, "by DFT": 2}, "in_ωB97X-D3(BJ)": {"parts": [{"part": "Mo", "count": 1, "Hirshfeld_charge_e": 0.68, "Hirshfeld_spin": 0.8}, {"part": "Cl", "count": 1, "distances_Å": {"Mo–Cl": 2.291}, "Hirshfeld_charge_e": -0.23, "Hirshfeld_spin": -0.01}, {"part": "Cl", "count": 4, "distances_Å": {"Mo–Cl": 2.328}, "Hirshfeld_charge_e": -0.28, "Hirshfeld_spin": 0.06}, {"part": "NCO", "count": 1, "distances_Å": {"Mo–N": 1.955}, "Hirshfeld_charge_e": -0.33, "Hirshfeld_spin": -0.01}], "angles_degrees": {"Cl–Mo–Cl": [90, 91, 92, 178], "Cl–Mo–N": [88, 89, 90, 178]}, "zero_point_energy_eV": 0.538, "atoms_Å": "Mo 0.000 0.000 0.000; Cl -1.348 -0.380 -1.813; Cl -1.166 -1.573 1.260; Cl -1.415 1.670 0.786; Cl 1.469 -1.667 -0.723; Cl 1.208 1.596 -1.198; O 2.911 0.518 3.134; C 2.063 0.409 2.329; N 1.192 0.305 1.520"}}], "notes_on_the_results": {"doubts": ["ωB97M-V lies 0.70 eV outside the other functionals' range for e⁻ + MoCl5(NCO) → MoCl5⁻ + NCO (and over 0.3 eV for the adiabatic ionisation energy, the adiabatic electron affinity, the vertical electron affinity, the anion's vertical detachment energy and 7 more thresholds), so the main value is unsure. In smaller compounds of transition metals where it did so, CCSD(T) usually lay towards the others."]}, "run_times": ["ωB97X-D3(BJ) relaxations of a neutral species, with its vibrations, and its single points in four functionals and with spin–orbit coupling, and its ions at that structure, its Hartree–Fock orbitals and its dipole in small fields, in PySCF, 3 runs (6 to 9 atoms): 1,375 to 5,104 s each on 8 vCPUs (Intel Xeon).", "search over the ions' shapes, conformers and spins, with the learned potential OrbMol-v2, 4 runs (3 to 9 atoms): 12 to 65 s each on 4 vCPUs (AMD EPYC).", "ωB97X-D3(BJ) relaxations of a cation, with its vibrations, and its single points in four functionals and with spin–orbit coupling, in PySCF, 3 runs (6 to 9 atoms): 2,160 to 4,424 s each on 8 vCPUs (AMD EPYC, Intel Xeon).", "ωB97X-D3(BJ) relaxations of an anion, with its vibrations, and its single points in four functionals and with spin–orbit coupling, in PySCF, 3 runs (6 to 9 atoms): 1,969 to 6,700 s each on 8 vCPUs (AMD EPYC).", "search over shapes, conformers and spins, with the learned potential OrbMol-v2 (8 atoms): 36 s on 4 vCPUs (AMD EPYC).", "ωB97X-D3(BJ) relaxations of a neutral species, with its vibrations, and its single points in four functionals and with spin–orbit coupling, and its ions at that structure, its Hartree–Fock orbitals and its dipole in small fields, in PySCF, 2 runs (1 to 3 atoms): 20 to 92 s each on 4 vCPUs (AMD EPYC).", "ωB97X-D3(BJ) relaxations of a cation, with its vibrations, and its single points in four functionals and with spin–orbit coupling, in PySCF, 2 runs (1 to 3 atoms): 14 to 102 s each on 4 vCPUs (AMD EPYC).", "ωB97X-D3(BJ) relaxations of an anion, with its vibrations, and its single points in four functionals and with spin–orbit coupling, in PySCF, 2 runs (1 to 3 atoms): 13 to 67 s each on 4 vCPUs (AMD EPYC)."]}